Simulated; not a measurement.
{"formula": "MnPd3In", "space_group": "C2/c", "property": "orbital make-up of the electronic states", "method": {"name": "r²SCAN, with Löwdin's projections of the states", "program": "our DFT code", "known_error": "In our tests on 61 crystals, our DFT code and VASP agreed within 0.05 eV on a centre and 1 point on a share nine times in ten, but another choice of orbitals often changes a share by 10 to 60% of itself, and typically moves a centre by 0.1 eV, or by 0.3 for an early metal's d and 0.7 for a metal's p."}, "notes": ["Our DFT code projects the states on free atoms' orbitals, made orthogonal by Löwdin's method, and our own script averages over energy, so counts and shares are approximate.", "A shell's centre is the mean energy of the middle 80% of its filled states, over all its element's atoms, and its marks are the means around their 10% and 90% points. Its count includes its share of the bonds, so a formally empty shell has one too.", "Energies are from the Fermi level, and states are counted down to −12 eV, or −17 for In 5s and In 5p. A shell may have gaps between its marks, so its centre is a mean and needn't be a level. Weight in a distant band can pull a mark far out, and the centre too.", "Densities of states are of both spins, and are converged to about 5%, except beside narrow peaks and in dips. Those at the Fermi level are averaged over about 0.1 eV, so beside a steep edge they take in its tail.", "The rest of the states lies in shells that aren't named, such as most elements' outer s, or in no orbital, as between the atoms. Most metals' empty p shells aren't projected on, so their neighbours' counts and shares take in part of that weight.", "These states are calculated without spin–orbit coupling, which would split In 5p.", "The remaining notes are on the crystal's structure and ground state.", "r²SCAN can give a metal moments that are too large, or that the real one lacks, and can choose the wrong order."], "caution": "The crystal's structure or ground state is in some doubt; see the notes after the results.", "values": {"filled_shells": {"Mn 3d": {"electrons_per_atom": 5.4, "centre_eV": -3.42, "lower_mark_eV": -4.8, "upper_mark_eV": -1.7}, "Pd 4d": {"electrons_per_atom": 9.4, "centre_eV": -2.99, "lower_mark_eV": -4.7, "upper_mark_eV": -1.4}, "In 5s": {"electrons_per_atom": 1.2, "centre_eV": -6.44, "lower_mark_eV": -8.1, "upper_mark_eV": -1.5}, "In 5p": {"electrons_per_atom": 2.3, "centre_eV": -3.58, "lower_mark_eV": -5.7, "upper_mark_eV": -0.6}}, "states_at_the_fermi_level_per_eV_per_atom": 0.34, "mean_states_per_eV_per_atom_in_ranges_from_the_fermi_level": {"−1.5 to 0 eV": 0.66, "−0.3 to 0 eV": 0.35, "0 to 0.3 eV": 0.34, "0 to 1.5 eV": 0.42}, "shares_at_the_fermi_level_percent": {"Pd 4d": 33, "In 5p": 24, "Mn 3d": 14, "In 5s": 5, "the rest": 23}, "states_at_the_fermi_level_per_eV_per_atom_of_its_element": {"Mn 3d": 0.23, "Pd 4d": 0.19, "In 5s": 0.09, "In 5p": 0.42}}, "structure": {"cell": {"a": 4.68, "b": 14.834, "c": 4.683, "beta": 101.9}, "sites": [["Mn", "4e", 0, 0.1423, 0.25], ["Pd", "4e", 0, 0.5541, 0.25], ["Pd", "4e", 0, 0.75, 0.25], ["Pd", "4e", 0, 0.9468, 0.25], ["In", "4e", 0, 0.3533, 0.25]], "relaxed_in": "r²SCAN", "starting_structure": "a calculated one from the Alexandria database"}, "ground_state": {"method": "r²SCAN", "program": "our DFT code", "energy_above_hull_meV_per_atom": 45, "magnetic_order": "antiferromagnetic"}, "notes_on_the_results": {"notes": ["Within 1.5 eV of the Fermi level the density of states, per eV and atom and averaged over about 0.1 eV, is highest (1.43) at the lower end of that range. Within 1.5 eV of the Fermi level it is lowest (0.34) at the Fermi level.", "The remaining notes are on the crystal's structure and ground state.", "In its magnetic order, a distortion strains the crystal by up to 0.3%, which is averaged out in the structure that is given."]}, "run_times": {"this_property": ["Our DFT code, r²SCAN single point with density of states (20 atoms, 150 k-points, 1,080-point k-mesh for the density of states, spin-polarised): 15 min on 16 vCPUs (Intel Xeon)."]}}